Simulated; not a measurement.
{"formula": "K3Sc3SnS8", "space_group": "R-3m", "property": "lattice thermal conductivity", "of": {"temperature_K": 600}, "method": {"name": "the phonons' Boltzmann equation with three-phonon, four-phonon and isotope scattering, and wave-like tunnelling between branches, on forces from r²SCAN", "program": "The DFT code, phono3py 4.13 and FourPhonon 1.3, with our own scripts for the force constants", "known_error": "In our test of r²SCAN near 300 K on 7 crystals with such strongly damped phonons, it was typically a factor of 1.4 from the measured value, and mostly too low."}, "notes": ["The crystal is taken as perfectly ordered, and any mixing of its elements on one kind of site, as in a solid solution, would usually lower the conductivity, and greatly if their masses differ widely.", "The conductivity is a mean over directions, for the perfect lattice as it is at 0 K, whether or not that survives to this temperature.", "The force constants were fitted to the forces in 84 randomly displaced supercells, with Born charges found by perturbation theory with r²SCAN.", "The strongest bonds set the cubic forces' share, which says little of a loosely held atom.", "The carriers' medians are weighted by the heat that each mode carries, and that of the free path needn't be the product of the other two. These medians follow whichever modes still carry the heat, so more scattering can raise them.", "Branches are counted from the lowest at each wavevector.", "The phonons' mesh has 441 wavevectors, and a listed mode's share of the heat is that of all its equivalent wavevectors together. The modes nearest Γ also stand for the longer waves that the mesh misses, so their shares, and those of the lowest frequencies, depend on the mesh.", "Tunnelling between branches is in the conductivity, and is left out of the shares of the heat and of the medians.", "An element's sites are numbered in the order in which the structure lists them.", "Wavevectors q are in the reciprocal axes of the conventional cell.", "The values leave out spin–orbit coupling."], "caution": "Some of these results are doubtful; see the notes after them.", "values": {"conductivity_W_per_m_K": 1.5, "conductivity_by_axis_W_per_m_K": {"a": 1.7, "b": 1.7, "c": 0.9}, "isotopically_pure_conductivity_W_per_m_K": 1.5, "conductivity_in_100_nm_grains_W_per_m_K": 1.3, "conductivity_by_axis_within_one_100_nm_grain_W_per_m_K": {"a": 1.5, "b": 1.5, "c": 0.74}, "frequency_below_which_heat_is_carried_in_100_nm_grains_cm-1": {"50%": 59, "90%": 243}, "percent_of_heat_by_the_lowest_three_branches_in_100_nm_grains": 67, "lattice_thermal_diffusivity_mm2_per_s": 0.87, "isochoric_heat_capacity_MJ_per_m3_K": 1.66, "heat_carriers": {"median_free_path_nm": 11, "median_speed_km_per_s": 2.9, "median_lifetime_ps": 3.5, "percent_of_heat_capacity_that_carries_half_the_heat": 0.84}, "frequency_below_which_heat_is_carried_cm-1": {"50%": 49, "90%": 207}, "percent_of_heat_by_frequency_cm-1": {"0 to 50": 50, "50 to 100": 29, "100 to 150": 7, "150 to 200": 4, "200 to 250": 2, "250 to 300": 6, "over 300": 2}, "percent_of_heat_by_branch": {"1": 21, "2": 23, "3": 28, "4": 3, "5": 2, "6": 1, "7 to 45": 22}, "modes_that_carry_the_most_heat": [{"branch": 3, "at": "q = (1/7, 0, 0)", "equivalent_wavevectors": 6, "frequency_cm-1": 42, "speed_km_per_s": 5.7, "lifetime_ps": 9.0, "percent_of_heat": 8.1}, {"branch": 3, "at": "q = (1/7, 0, 1/3)", "equivalent_wavevectors": 6, "frequency_cm-1": 44, "speed_km_per_s": 5.0, "lifetime_ps": 8.7, "percent_of_heat": 4.9}, {"branch": 2, "at": "q = (1/7, 0, 0)", "equivalent_wavevectors": 6, "frequency_cm-1": 25, "speed_km_per_s": 3.4, "lifetime_ps": 14, "percent_of_heat": 4.7}, {"branch": 1, "at": "q = (0, 1/7, 1/3)", "equivalent_wavevectors": 6, "frequency_cm-1": 25, "speed_km_per_s": 2.9, "lifetime_ps": 19, "percent_of_heat": 3.6}, {"branch": 3, "at": "q = (0, 0, 1/3)", "equivalent_wavevectors": 2, "frequency_cm-1": 25, "speed_km_per_s": 4.9, "lifetime_ps": 22, "percent_of_heat": 3.3}, {"branch": 2, "at": "q = (0, 1/7, 1/3)", "equivalent_wavevectors": 6, "frequency_cm-1": 26, "speed_km_per_s": 3.0, "lifetime_ps": 14, "percent_of_heat": 2.8}, {"branch": 3, "at": "q = (0, 1/7, 1/3)", "equivalent_wavevectors": 6, "frequency_cm-1": 49, "speed_km_per_s": 5.2, "lifetime_ps": 3.5, "percent_of_heat": 2.1}, {"branch": 1, "at": "q = (1/7, 0, 2/3)", "equivalent_wavevectors": 6, "frequency_cm-1": 39, "speed_km_per_s": 3.1, "lifetime_ps": 13, "percent_of_heat": 2.1}], "heat_capacity_weighted_anharmonic_linewidth_percent_of_frequency": 4.7, "cubic_forces_at_classical_thermal_displacements_percent_of_harmonic": 28, "four_phonon_percent_of_heat_carrying_phonons_scattering": 10, "tunnelling_percent_of_conductivity": 24}, "structure": {"cell": {"a": 7.56, "c": 22.256}, "sites": [["K", "9d", 0.5, 0, 0.5], ["Sc", "9e", 0.5, 0, 0], ["Sn", "3a", 0, 0, 0], ["S", "6c", 0, 0, 0.27], ["S", "18h", 0.1654, 0.8346, 0.0637]], "relaxed_in": "r²SCAN", "starting_structure": "a calculated one from the Alexandria database"}, "ground_state": {"method": "r²SCAN", "program": "dft", "energy_above_hull_meV_per_atom": 3, "magnetic_order": "none"}, "notes_on_the_results": {"notes": ["The conductivity would be 9% higher without four-phonon scattering, and unchanged in the relaxation-time approximation.", "Our own correction for the longest sound waves, which phono3py's mesh samples poorly, gives 11% of the conductivity.", "The grains' walls are taken to scatter every phonon. The conductivity in grains includes 0.36 W/(m K) of tunnelling, which was calculated again with the walls' scattering added to the modes' widths. The values by axis within one grain include tunnelling.", "Tunnelling isn't calculated again for the mean values without four-phonon scattering and with one isotope of each element, but is held at 0.36 W/(m K).", "By the fitted force constants, the lowest optical mode at Γ is 72 cm⁻¹, moving the atoms mostly perpendicular to c, with 91% of its kinetic energy on K; and the lowest mode of the waves that double the cell, at q = (0, 0, 3/2), is 44 cm⁻¹, moving the atoms mostly perpendicular to c, with 41% of its kinetic energy on S (34% on S2), 35% on Sn and 23% on Sc. A mode can be low because its atoms are heavy, so these shares needn't show which atom is held most loosely.", "At 600 K its phonons are strongly damped. Heat then also shifts their frequencies, which is left out, and can change the value by a third or more.", "A separate calculation of its harmonic spectrum, by frozen waves, found no imaginary mode at its own wavevectors.", "The remaining notes are on the crystal's structure and ground state.", "At its size, the gap in r²SCAN is typically 20 to 40% too narrow, by our tests, and can be under half the real one."]}, "run_times": {"this_property": ["Drawing of randomly displaced supercells: 2 s on 4 vCPUs (AMD EPYC).", "r²SCAN single point, 88 runs: from 6 s (45 atoms, 6 k-points) to 51 s (75 atoms, 9 k-points) on 16 vCPUs, summing to 30 min.", "r²SCAN DFPT permittivity and Born charges with their ground state (15 atoms, 4×4×4 k-mesh, further k-points of its own for the field's response): 50 s on 16 vCPUs (Intel Xeon).", "phono3py and FourPhonon, phonon Boltzmann transport with three-phonon scattering and randomly sampled four-phonon processes, after a fit of force constants to given forces (15 atoms, 441 three-phonon q-points): 3.1 min on 16 vCPUs (AMD EPYC).", "Together these used 9.1 vCPU-hours."]}}